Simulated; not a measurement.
{"formula": "La6SiP2Se3", "space_group": "C2/m", "property": "electric field gradients and quadrupole couplings", "method": {"name": "r²SCAN+rVV10", "program": "dft", "known_error": "In our tests on 74 crystals, 83 quadrupole couplings of various elements lay typically 10% from the measured ones, and within 25% four times in five, though small ones can be far off."}, "notes": ["The gradients are for atoms at rest. Vzz is the tensor's principal value of largest size. A coupling is the size of eQVzz/h, for the isotope's tabulated quadrupole moment Q (Stone, IAEA, INDC(NDS)-0833, 2021). A site's number counts its element's sites in the structure's order."], "caution": "Some of these results are doubtful; see the notes after them.", "values": {"sites": {"La1": {"Vzz_1e21_V_per_m2": -3.14, "asymmetry": 0.01, "Vzz_axis": "along its bonds to Se and Si", "isotope": "139La", "quadrupole_coupling_size_MHz": 15.6, "highest_NQR_line_MHz": 3.35}, "La2": {"Vzz_1e21_V_per_m2": 0.26, "asymmetry": 0.76, "Vzz_axis": "along c", "isotope": "139La", "quadrupole_coupling_size_MHz": 1.32, "highest_NQR_line_MHz": 0.265}, "La3": {"Vzz_1e21_V_per_m2": 3.12, "asymmetry": 0.27, "Vzz_axis": "along its bonds to P and Se", "isotope": "139La", "quadrupole_coupling_size_MHz": 15.6, "highest_NQR_line_MHz": 3.31}, "Si": {"Vzz_1e21_V_per_m2": 0.22, "asymmetry": 0.3}, "P": {"Vzz_1e21_V_per_m2": 0.52, "asymmetry": 0.39}, "Se1": {"Vzz_1e21_V_per_m2": -1.5, "asymmetry": 0.13}, "Se2": {"Vzz_1e21_V_per_m2": -1.23, "asymmetry": 0.16}}}, "structure": {"cell": {"a": 18.854, "b": 4.302, "c": 8.662, "beta": 103.8}, "sites": [["La", "4i", 0.1639, 0, 0.0916], ["La", "4i", 0.17, 0, 0.5745], ["La", "4i", 0.4969, 0, 0.7557], ["Si", "2a", 0, 0, 0], ["P", "4i", 0.3321, 0, 0.6646], ["Se", "2c", 0, 0, 0.5], ["Se", "4i", 0.333, 0, 0.168]], "relaxed_in": "r²SCAN+rVV10", "starting_structure": "a calculated one from the Alexandria database"}, "ground_state": {"method": "r²SCAN+rVV10", "program": "dft", "energy_above_hull_meV_per_atom": 7, "magnetic_order": "none"}, "notes_on_the_results": {"notes": ["At La2, a coarser mesh of k-points changes the gradient by 8%.", "At Si, P, Se1 and Se2, a coarser mesh of k-points may change the gradient by up to a quarter, or by 0.04 × 10²¹ V/m² where it is small."]}, "run_times": {"this_property": ["r²SCAN+rVV10 single point with electric field gradients, 2 runs (12 atoms): 19 s (288 k-points) and 26 s (600 k-points) on 16 vCPUs (AMD EPYC)."]}}